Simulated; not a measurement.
{"formula": "HfTiMnFe", "space_group": "P4mm", "property": "magnetic ground state among collinear orders", "method": {"name": "r²SCAN", "program": "dft", "known_error": "On metals of V to Ni other than oxides and halides in our tests, it told rightly whether a magnet has a net moment or is an antiferromagnet in 82 of 96, made strong magnets' net moments 14% too large on average, and gave moments to 13 of 22 that have no magnetic order. Its competing phases and elements may have used any of our builds. Put on one zero, their energies agreed within 0.13 meV per atom in nine of ten, but about one magnetic run in fifty ended in another state."}, "notes": ["The moments are spins alone, and a site's is that within a sphere whose radius is about 0.4 of its atom's shortest bond.", "The values with spin–orbit coupling rest on a further run, with no atom moved and the spins started along c. All the others leave it out.", "Moments that are too large can reverse the polarisation's sign, as they do in iron.", "r²SCAN puts the magnetic metals Cr, Fe and Co too low in energy beside many of their compounds, so one that has been made can seem unstable, most of all where that element is among its competing phases.", "In our tests r²SCAN made most magnetic metals' net moments too large, a few by over half. A weak moment can be several times too large, and even a large one may not be real."], "caution": "Some of these results are doubtful; see the notes after them.", "values": {"magnetic_order": "ferrimagnetic", "kind_of_order_is_decided_in_this_method": true, "net_moment_μB_per_formula_unit": 2.72, "magnetisation_T": 0.51, "site_moments_μB": {"Hf": -0.45, "Ti": -0.95, "Mn": 3.19, "Fe": 1.86}, "spin_polarisation_at_fermi_level_percent": -40, "with_spin_orbit": {"sizes_of_spin_moments_μB": {"Hf": 0.45, "Ti": 0.94, "Mn": 3.2, "Fe": 1.87}, "net_spin_moment_μB_per_formula_unit": 2.75}, "without_it_on_the_same_k_points": {"sizes_of_spin_moments_μB": {"Hf": 0.45, "Ti": 0.95, "Mn": 3.19, "Fe": 1.86}, "net_spin_moment_μB_per_formula_unit": 2.73}, "list_of_orders": [{"order": "parallel spins on Mn and Fe with Ti opposed", "energy_meV_per_magnetic_atom": 0}, {"order": "spins opposed in none of the Fe–Mn pairs at 2.98 Å, none of the Mn–Mn pairs at 3.11 Å and all of the Fe–Mn pairs at 3.46 Å", "energy_meV_per_magnetic_atom": 37}, {"order": "Fe opposed to Mn (spins opposed in all of the Fe–Mn pairs at 2.98 Å, none of the Mn–Mn pairs at 3.11 Å and all of the Fe–Mn pairs at 3.46 Å) (1.3 μB on Fe)", "energy_meV_per_magnetic_atom": 73}]}, "structure": {"cell": {"a": 3.113, "c": 6.443}, "sites": [["Hf", "1a", 0, 0, 0], ["Ti", "1a", 0, 0, 0.4715], ["Mn", "1b", 0.5, 0.5, 0.7188], ["Fe", "1b", 0.5, 0.5, 0.2562]], "relaxed_in": "r²SCAN", "starting_structure": "a calculated one from the Alexandria database"}, "ground_state": {"method": "r²SCAN", "program": "dft", "energy_above_hull_meV_per_atom": 85}, "notes_on_the_results": {"notes": ["By their coarse meshes of k-points, the list's energies can be several meV off.", "The polarisation is averaged over about 0.1 eV, and is negative since it favours the minority spin.", "This is the lowest state found from 26 collinear starts. The list's distances and energies, per Mn or Fe atom, are from rougher runs with fewer k-points, on one structure close to the final one. With the two compared states relaxed and with the full k-points, the best other state whose large spins aren't parallel lies 24 meV per Mn or Fe atom higher. The list leaves out further states, from +103 up.", "The best other state has relaxed into a structure that differs from the ground state's by a strain of up to 2.2% and shifts of up to 0.02 Å. A start with parallel spins that is relaxed from there reaches no clearly lower form."]}}